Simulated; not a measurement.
{"formula": "Mn3VSe4", "space_group": "Cmm2", "property": "orbital make-up of the electronic states", "method": {"name": "r²SCAN+rVV10, with Löwdin's projections of the states", "program": "our DFT code", "known_error": "In our tests on 61 crystals, our DFT code and VASP agreed within 0.05 eV on a centre and 1 point on a share nine times in ten, but another choice of orbitals often changes a share by 10 to 60% of itself, and typically moves a centre by 0.1 eV, or by 0.3 for an early metal's d and 0.7 for a metal's p."}, "notes": ["Our DFT code projects the states on free atoms' orbitals, made orthogonal by Löwdin's method, and our own script averages over energy, so counts and shares are approximate.", "A shell's centre is the mean energy of the middle 80% of its filled states, over all its element's atoms, and its marks are the means around their 10% and 90% points. Its count includes its share of the bonds, so a formally empty shell has one too.", "Energies are from the valence-band top, and states are counted down to −12 eV, or −17 for V 3d and Se 4p. A shell may have gaps between its marks, so its centre is a mean and needn't be a level. Weight in a distant band can pull a mark far out, and the centre too.", "The shares of the highest filled and the lowest empty state are means over any states that are degenerate with them. Those within 0.3 eV can differ, since a flatter band nearby can outweigh that state.", "The rest of the states lies in shells that aren't named, such as most elements' outer s, or in no orbital, as between the atoms. Most metals' empty p shells aren't projected on, so their neighbours' counts and shares take in part of that weight.", "These states are calculated without spin–orbit coupling, which would split Se 4p.", "The remaining notes are on the crystal's structure and ground state.", "Without a U, the gap in r²SCAN+rVV10 of a compound with moments on an open d shell can be several times too narrow.", "r²SCAN+rVV10 can choose the wrong magnetic order, or give one to a crystal that really has none."], "values": {"filled_shells": {"Mn 3d": {"electrons_per_atom": 5.4, "centre_eV": -3.14, "lower_mark_eV": -4.6, "upper_mark_eV": -1.3}, "V 3d": {"electrons_per_atom": 3.9, "centre_eV": -1.87, "lower_mark_eV": -4.6, "upper_mark_eV": -0.4}, "Se 4p": {"electrons_per_atom": 4.8, "centre_eV": -3.48, "lower_mark_eV": -5.0, "upper_mark_eV": -1.4}}, "shares_within_0.3_eV_of_the_valence_band_top_percent": {"V 3d": 42, "Mn 3d": 27, "Se 4p": 22, "the rest": 9}, "shares_within_0.3_eV_of_the_conduction_band_bottom_percent": {"V 3d": 50, "Mn 3d": 30, "Se 4p": 10, "the rest": 10}, "shares_of_the_highest_filled_state_percent": {"V 3d": 38, "Mn 3d": 28, "Se 4p": 25, "the rest": 9}, "shares_of_the_lowest_empty_state_percent": {"V 3d": 46, "Mn 3d": 32, "Se 4p": 7, "the rest": 15}}, "structure": {"cell": {"a": 8.12, "b": 8.454, "c": 5.735}, "sites": [["Mn", "2a", 0, 0, 0], ["Mn", "4c", 0.25, 0.25, 0.4669], ["V", "2a", 0, 0, 0.4807], ["Se", "4d", 0.2578, 0, 0.2345], ["Se", "4e", 0, 0.2395, 0.7281]], "relaxed_in": "r²SCAN+rVV10", "starting_structure": "a calculated one from the Alexandria database"}, "ground_state": {"method": "r²SCAN+rVV10", "program": "our DFT code", "energy_above_hull_meV_per_atom": null, "magnetic_order": "antiferromagnetic"}, "notes_on_the_results": {"notes": ["The remaining notes are on the crystal's structure and ground state.", "The crystal's relaxation began in space group P-43m with 8 atoms in the primitive cell, and didn't keep that symmetry.", "The d electrons can settle in several states here, and a plain start needn't reach the lowest. So after a first relaxation and search of the magnetic orders, our DFT code searched for it, on coarse settings and with no symmetry imposed. The r²SCAN+rVV10 structure and order were then found again, starting from that search's orbitals. A lower state may still exist, as in a larger cell. The crystal isn't compared with competing phases, since their orbitals weren't searched in that way."]}, "run_times": {"this_property": ["Our DFT code, r²SCAN+rVV10 single point with density of states (16 atoms, 75 k-points, 500-point k-mesh for the density of states, spin-polarised): 12 min on 16 vCPUs (Intel Xeon)."]}}